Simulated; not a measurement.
{"formula": "Ti6Zn5Sn", "space_group": "Cmmm", "property": "orbital make-up of the electronic states", "method": {"name": "r²SCAN, with Löwdin's projections of the states", "program": "our DFT code", "known_error": "In our tests on 61 crystals, our DFT code and VASP agreed within 0.05 eV on a centre and 1 point on a share nine times in ten, but another choice of orbitals often changes a share by 10 to 60% of itself, and typically moves a centre by 0.1 eV, or by 0.3 for an early metal's d and 0.7 for a metal's p."}, "notes": ["Our DFT code projects the states on free atoms' orbitals, made orthogonal by Löwdin's method, and our own script averages over energy, so counts and shares are approximate.", "A shell's centre is the mean energy of the middle 80% of its filled states, over all its element's atoms, and its marks are the means around their 10% and 90% points. Its count includes its share of the bonds, so a formally empty shell has one too.", "In our tests against measurement (in arXiv:1505.05245 and arXiv:2007.11150), r²SCAN put the d states of Zn and Cd 1.6 to 3.2 eV too high.", "Energies are from the Fermi level, and states are counted down to −17 eV. A shell may have gaps between its marks, so its centre is a mean and needn't be a level. Weight in a distant band can pull a mark far out, and the centre too.", "Densities of states are of both spins, and are converged to about 5%, except beside narrow peaks and in dips. Those at the Fermi level are averaged over about 0.1 eV, so beside a steep edge they take in its tail.", "The rest of the states lies in shells that aren't named, such as most elements' outer s, or in no orbital, as between the atoms. Most metals' empty p shells aren't projected on, so their neighbours' counts and shares take in part of that weight.", "These states are calculated without spin–orbit coupling, which would split Sn 5p.", "The remaining notes are on the crystal's structure and ground state.", "r²SCAN can give a metal moments that are too large, or that the real one lacks, and can choose the wrong order."], "values": {"filled_shells": {"Ti 3d": {"electrons_per_atom": 3.1, "centre_eV": -1.63, "lower_mark_eV": -4.3, "upper_mark_eV": -0.5}, "Zn 3d": {"electrons_per_atom": 9.9, "centre_eV": -7.35, "lower_mark_eV": -7.6, "upper_mark_eV": -7.1}, "Sn 5s": {"electrons_per_atom": 1.5, "centre_eV": -8.36, "lower_mark_eV": -9.9, "upper_mark_eV": -4.4}, "Sn 5p": {"electrons_per_atom": 3.5, "centre_eV": -3.39, "lower_mark_eV": -6.5, "upper_mark_eV": -1.2}}, "states_at_the_fermi_level_per_eV_per_atom": 0.38, "mean_states_per_eV_per_atom_in_ranges_from_the_fermi_level": {"−1.5 to 0 eV": 0.72, "−0.3 to 0 eV": 0.4, "0 to 0.3 eV": 0.43, "0 to 1.5 eV": 0.83}, "shares_at_the_fermi_level_percent": {"Ti 3d": 82, "Sn 5p": 2, "Zn 3d": 1, "the rest": 15}, "states_at_the_fermi_level_per_eV_per_atom_of_its_element": {"Ti 3d": 0.61, "Zn 3d": 0.011, "Sn 5s": 0.006, "Sn 5p": 0.098}}, "structure": {"cell": {"a": 3.985, "b": 11.994, "c": 8.05}, "sites": [["Ti", "4k", 0, 0, 0.2363], ["Ti", "8n", 0, 0.3313, 0.2402], ["Zn", "2b", 0.5, 0, 0], ["Zn", "4i", 0, 0.1671, 0], ["Zn", "4j", 0, 0.1739, 0.5], ["Sn", "2c", 0.5, 0, 0.5]], "relaxed_in": "r²SCAN", "starting_structure": "a calculated one from the Alexandria database"}, "ground_state": {"method": "r²SCAN", "program": "our DFT code", "energy_above_hull_meV_per_atom": 16, "magnetic_order": "antiferromagnetic"}, "notes_on_the_results": {"notes": ["Within 1.5 eV of the Fermi level the density of states, per eV and atom and averaged over about 0.1 eV, is highest (1.21) at the upper end of that range. Within 1.5 eV of the Fermi level it is lowest (0.37) at −0.05 eV."]}, "run_times": {"this_property": ["Our DFT code, r²SCAN single point with density of states (24 atoms, 243 k-points, 1,156-point k-mesh for the density of states, spin-polarised): 4.5 min on 16 vCPUs (AMD EPYC)."]}}